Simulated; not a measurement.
{"layers_of": "MoCp", "formula": "MoC5H5", "series": "Only the coverage changes.", "abbreviations": {"Cp": "cyclopentadienyl, C5H5"}, "face": "Mo₃Si(110)", "about": "Part of a network of reactions for the thermal atomic layer deposition of Mo3Si on itself. The slab was cut from the crystal at rev-vdW-DF2's lattice (a = 4.891 Å), and is 6.7 Å thick, with its lowest 44% of atoms held and Si outermost. In rev-vdW-DF2 it had the lowest surface energy of 15 endings of 5 low-index faces that aren't polar, each in its smallest cell, at chemical potentials midway between those of the film's equilibria with its two neighbouring solids. In rev-vdW-DF2's tests of this slab with Cl, CO and an adatom, a finer k-mesh than the energies' moved an energy of adsorption by up to 0.008 eV (0.5%), a wider cell (where the site was the same) by 0.005 eV (0.3%), and more held layers by 0.05 eV (3.1%), where the percentages are of those energies' mean size.", "method": "Plane-wave PAW DFT in our DFT code. rev-vdW-DF2 made the structures and vibrations, from starts that learned potentials proposed, and r²SCAN+rVV10, optB88-vdW and RPBE are single points on those structures. optB88-vdW is close kin to rev-vdW-DF2, so their agreement shows little. RPBE has no dispersion, so it binds large fragments too weakly, to the slab and to each other. A star marks what is adsorbed. Energies are electronic, with no zero-point energy unless they say so. PET-MAD ran with D3 dispersion. The slab is Mo48Si24, with its lowest 32 atoms held, in a cell of 1.35 nm² by 27.5 Å, with a dipole correction. Its k-mesh is 2×2 shifted for structures and 3×3 shifted for energies, which are extrapolated from a Gaussian smearing of 0.2 eV. Each energy had a search for lower electronic states. rev-vdW-DF2's also tested for a magnet, and the other methods have spin only where it found one. Each layer is the lowest that was found with every copy whole and touching the slab, and with no atom of the slab over about 1.8 Å from its site. It has to repeat with the cell, so an order that doesn't fit is missed. Copies may not come within bonding distance, of about 1.25 single bonds, except by metal, Si or B atoms, or as bare P. Nothing here tests a layer against breaking up, or against a compound of the film. The cell holds only a few copies, and some counts can't pack evenly in it. So where the binding jumps, and by how much, depends on the cell as well as on the ligand. ", "known_errors": ["Against 9 binding energies of H, O and small molecules on Ru, Rh and Ir, derived from measurements, the mean absolute error was 0.33 eV (29% of the mean size) in rev-vdW-DF2, 0.49 (43%) in r²SCAN+rVV10, 0.33 (29%) in optB88-vdW and 0.29 (25%) in RPBE. In rev-vdW-DF2, all of them were too strong. RPBE's error is mostly that of NH₃ and two alkanes, which it binds too weakly or not at all. In rev-vdW-DF2, 7 differences between them of over 0.2 eV (0.61 on average) were 25% off, and 100% had the right sign. So rev-vdW-DF2 missed our pass mark (0.2 eV and 25%, with differences under 50% off and 85% right in sign). Trends between faces are barely tested. No measured case had a halogen, a precursor or a large ligand, or was on Mo or a compound.", "Against the 7 densest layers seen in vacuum on Ru and Rh, the mean absolute error was 0.10 of a layer (17% of the mean size) in rev-vdW-DF2, 0.14 (23%) in r²SCAN+rVV10, 0.10 (17%) in optB88-vdW and 0.08 (14%) in RPBE. Ours end where one more molecule binds by under 30 kT, partly at assumed temperatures, and Cl's and Br's were 56% and 31% too dense in rev-vdW-DF2, though slow sticking may limit the measured ones. Against 2 measured falls of binding with coverage on Ru, the mean absolute error was 0.18 eV (41% of the mean size) in rev-vdW-DF2, 0.15 (34%) in r²SCAN+rVV10, 0.18 (40%) in optB88-vdW and 0.07 (16%) in RPBE. So rev-vdW-DF2 met our pass mark (20% in the layers, and 0.2 eV and 50% in the falls). No measured case was of a large ligand, or on Mo or a compound.", "For 42 random fragments and faces, a search twice as long from another seed differed by 0.010 eV a copy on average over 216 counts (4% of their mean change with coverage), and 0.24 at worst, where no atom of the slab had moved by over 0.8 Å. Where one had, it was 0.037 eV a copy on average over 69 counts (11% of their mean change with coverage), and 0.23 at worst.", "In 54 random cases with no spin in the narrower cells, VASP's r²SCAN+rVV10 gave the changes in a copy's mean energy with coverage within 0.011 eV of this program's on average (2.4% of their mean size), and 0.05 eV at worst."], "search": "At each count the learned potential PET-MAD began 48 to 112 relaxations, of ordered and random arrangements and of changes to the lowest. Another learned potential also ranked the lowest, with short anneals. DFT relaxed up to 4 of each count, and a lower one may exist.", "reaction": "Mo(solid) + 5 CH4(g) → Mo(Cp)* + 7.5 H2(g)", "how_to_read": "A further copy's energy is the mean for those added since the row before. Structures have z from the clean slab's highest atom, and leave out H. Distances between copies leave out H.", "clean_face_in_rev-vdW-DF2": {"sides_Å": [[11.98, 0.0], [-3.99, 11.3]], "repeats_of_its_smallest_cell": 4, "work_function_eV": 4.7, "highest_atoms_Å": "Mo 9.42 0.62 -2.37; Mo 5.43 3.44 -2.37; Mo -2.56 9.09 -2.37; Mo 1.44 6.27 -2.37; Mo 6.55 0.79 -2.37; Mo 2.56 3.61 -2.37; Mo 6.55 9.26 -2.37; Mo -1.44 6.44 -2.37; Mo 3.99 7.77 -1.53; Mo 0.00 10.59 -1.53; Mo 7.99 4.94 -1.53; Mo 0.00 2.12 -1.53; Mo 2.00 9.18 -1.52; Mo 2.00 0.71 -1.53; Mo 5.99 6.35 -1.53; Mo 9.98 3.53 -1.53; Mo 4.45 10.52 -0.58; Mo 4.45 2.05 -0.58; Mo 8.44 7.70 -0.58; Mo 0.45 4.88 -0.58; Mo 7.53 2.18 -0.58; Mo 3.54 5.01 -0.58; Mo 7.53 10.66 -0.58; Mo -0.45 7.83 -0.58; Si 6.04 0.06 0.00; Si 2.04 2.89 0.00; Si 6.04 8.54 0.00; Si -1.95 5.71 0.00; Si 1.95 7.00 0.00; Si -2.04 9.82 0.00; Si 5.94 4.17 0.00; Si 9.94 1.35 0.00"}, "layers": [{"copies": 1, "per_nm²": 0.7, "each_further_copy_eV": {"rev-vdW-DF2": 4.22, "r²SCAN+rVV10": 4.88, "optB88-vdW": 4.24, "RPBE": 5.47, "range": "1.25 eV, 27% of their mean size (0.66 eV without RPBE)", "signs": "agree"}, "in_rev-vdW-DF2": {"copies_by_their_bonds": {"Mo to 3 Mo and 3 Si": 1}, "bonds_to_the_slab_Å": {"Mo–Mo": "2.56 to 2.95", "Mo–Si": "2.54 to 2.76"}, "mean_bader_charge_e": 0.31, "work_function_eV": 4.2, "largest_move_of_a_slab_atom_Å": 0.17, "structure_Å": "Mo 3.34 8.97 1.02; C 4.03 9.94 3.00; C 2.60 9.94 3.02; C 2.16 8.58 3.03; C 3.33 7.74 3.04; C 4.47 8.58 3.03"}}, {"copies": 2, "per_nm²": 1.5, "each_further_copy_eV": {"rev-vdW-DF2": 4.32, "r²SCAN+rVV10": 4.97, "optB88-vdW": 4.31, "RPBE": 5.62, "range": "1.31 eV, 27% of their mean size (0.66 eV without RPBE)", "signs": "agree"}, "mean_of_all_copies_eV": {"rev-vdW-DF2": 4.27, "r²SCAN+rVV10": 4.93, "optB88-vdW": 4.28, "RPBE": 5.55}, "in_rev-vdW-DF2": {"copies_by_their_bonds": {"Mo to 3 Mo and 3 Si": 2}, "bonds_to_the_slab_Å": {"Mo–Mo": "2.56 to 2.96", "Mo–Si": "2.55 to 2.80"}, "to_the_nearest_other_copy_Å": "4.12", "mean_bader_charge_e": 0.26, "work_function_eV": 3.92, "largest_move_of_a_slab_atom_Å": 0.16, "structure_Å": "Mo 0.62 0.94 1.01; C 0.57 2.19 3.02; C -0.54 1.30 3.01; C -0.05 -0.04 3.01; C 1.38 0.03 3.03; C 1.77 1.40 3.03; Mo 7.38 6.12 1.01; C 6.55 6.99 3.02; C 6.25 5.60 3.03; C 7.49 4.88 3.02; C 8.55 5.83 3.02; C 7.98 7.14 3.01"}}, {"copies": 3, "per_nm²": 2.2, "each_further_copy_eV": {"rev-vdW-DF2": 4.43, "r²SCAN+rVV10": 5.08, "optB88-vdW": 4.4, "RPBE": 5.89, "range": "1.49 eV, 30% of their mean size (0.68 eV without RPBE)", "signs": "agree"}, "mean_of_all_copies_eV": {"rev-vdW-DF2": 4.33, "r²SCAN+rVV10": 4.98, "optB88-vdW": 4.32, "RPBE": 5.66}, "in_rev-vdW-DF2": {"copies_by_their_bonds": {"Mo to 3 Mo and 3 Si": 3}, "bonds_to_the_slab_Å": {"Mo–Mo": "2.55 to 2.99", "Mo–Si": "2.54 to 2.89"}, "to_the_nearest_other_copy_Å": "3.55 to 4.30", "mean_bader_charge_e": 0.21, "work_function_eV": 3.79, "largest_move_of_a_slab_atom_Å": 0.28, "structure_Å": "Mo 8.57 3.82 1.03; C 7.56 4.91 2.86; C 8.97 5.12 2.97; C 9.60 3.85 3.15; C 8.57 2.86 3.17; C 7.32 3.50 2.99; Mo 3.35 8.99 1.01; C 4.16 9.87 3.00; C 2.74 10.01 3.03; C 2.16 8.71 3.04; C 3.23 7.75 3.03; C 4.46 8.47 3.01; Mo -3.23 12.16 1.03; C -1.84 12.49 2.92; C -3.02 13.28 3.11; C -4.13 12.40 3.18; C -3.66 11.06 3.04; C -2.24 11.12 2.89"}}, {"copies": 4, "per_nm²": 3.0, "each_further_copy_eV": {"rev-vdW-DF2": 6.0, "r²SCAN+rVV10": 6.64, "optB88-vdW": 5.89, "RPBE": 7.97, "range": "2.08 eV, 31% of their mean size (0.75 eV without RPBE)", "signs": "agree"}, "mean_of_all_copies_eV": {"rev-vdW-DF2": 4.74, "r²SCAN+rVV10": 5.39, "optB88-vdW": 4.71, "RPBE": 6.24}, "in_rev-vdW-DF2": {"copies_by_their_bonds": {"Mo to 3 Mo and 3 Si": 3, "Mo to 2 Mo and 2 Si": 1}, "bonds_to_the_slab_Å": {"Mo–Mo": "2.48 to 3.09", "Mo–Si": "2.51 to 2.98"}, "to_the_nearest_other_copy_Å": "3.21 to 3.28", "mean_bader_charge_e": 0.15, "work_function_eV": 3.78, "largest_move_of_a_slab_atom_Å": 0.27, "structure_Å": "Mo 8.84 3.72 1.01; C 8.39 4.95 2.97; C 9.81 4.86 2.87; C 10.17 3.49 2.93; C 8.97 2.72 3.11; C 7.88 3.62 3.13; Mo 3.18 9.19 1.04; C 4.14 10.05 3.00; C 2.87 10.67 2.85; C 1.86 9.66 2.95; C 2.52 8.42 3.19; C 3.92 8.65 3.21; Mo 0.73 0.64 1.08; C 2.03 0.55 3.05; C 0.89 1.35 3.34; C -0.27 0.53 3.22; C 0.15 -0.78 2.86; C 1.57 -0.77 2.77; Mo 4.11 3.49 1.58; C 2.65 4.60 3.04; C 3.69 5.49 2.62; C 4.92 5.02 3.17; C 4.64 3.83 3.91; C 3.24 3.58 3.83"}}, {"copies": 5, "per_nm²": 3.7, "each_further_copy_eV": {"rev-vdW-DF2": 6.46, "r²SCAN+rVV10": 7.12, "optB88-vdW": 6.37, "RPBE": 8.11, "range": "1.74 eV, 25% of their mean size (0.75 eV without RPBE)", "signs": "agree"}, "mean_of_all_copies_eV": {"rev-vdW-DF2": 5.09, "r²SCAN+rVV10": 5.74, "optB88-vdW": 5.04, "RPBE": 6.61}, "in_rev-vdW-DF2": {"copies_by_their_bonds": {"Mo to 3 Mo and 3 Si": 2, "Mo to 2 Mo and 2 Si": 2, "Mo to 3 Mo and 2 Si": 1}, "bonds_to_the_slab_Å": {"Mo–Mo": "2.40 to 3.11", "Mo–Si": "2.47 to 2.85"}, "to_the_nearest_other_copy_Å": "2.32 to 3.52", "contacts_of_bonding_length_between_copies": {"C–Mo": 1, "Mo–Mo": 2}, "mean_bader_charge_e": 0.13, "work_function_eV": 3.73, "largest_move_of_a_slab_atom_Å": 0.29, "structure_Å": "Mo 3.37 9.02 1.13; C 3.38 8.01 3.27; C 2.87 9.34 3.40; C 3.91 10.25 3.05; C 5.06 9.48 2.73; C 4.73 8.10 2.85; Mo -0.36 2.97 1.06; C 0.39 1.77 2.93; C -1.03 1.80 3.01; C -1.44 3.16 3.13; C -0.26 3.97 3.16; C 0.87 3.11 3.04; Mo 5.90 2.32 1.53; C 5.97 3.74 3.47; C 4.59 3.50 3.18; C 4.33 2.12 3.34; C 5.56 1.49 3.73; C 6.56 2.50 3.82; Mo -1.88 7.55 1.80; C -2.59 6.47 3.76; C -3.35 6.00 2.66; C -4.07 7.11 2.12; C -3.76 8.27 2.91; C -2.85 7.87 3.92; Mo 0.56 9.26 0.94; C -0.41 9.86 3.39; C -0.15 8.45 3.05; C 0.16 7.82 4.35; C 0.01 8.75 5.35; C -0.35 10.01 4.77"}}, {"copies": 6, "per_nm²": 4.4, "each_further_copy_eV": {"rev-vdW-DF2": 6.03, "r²SCAN+rVV10": 6.61, "optB88-vdW": 5.91, "RPBE": 8.29, "range": "2.38 eV, 35% of their mean size (0.70 eV without RPBE)", "signs": "agree"}, "mean_of_all_copies_eV": {"rev-vdW-DF2": 5.24, "r²SCAN+rVV10": 5.88, "optB88-vdW": 5.19, "RPBE": 6.89}, "in_rev-vdW-DF2": {"copies_by_their_bonds": {"Mo to 2 Mo and 2 Si": 3, "Mo to 3 Mo and 3 Si": 2, "C to 1 Mo; H to 1 Mo; Mo to 2 Mo and 2 Si": 1}, "bonds_to_the_slab_Å": {"C–Mo": "2.54", "H–Mo": "2.04", "Mo–Mo": "2.42 to 3.07", "Mo–Si": "2.48 to 3.03"}, "to_the_nearest_other_copy_Å": "2.29 to 2.89", "contacts_of_bonding_length_between_copies": {"Mo–Mo": 6, "C–Mo": 1}, "mean_bader_charge_e": 0.06, "work_function_eV": 3.69, "largest_move_of_a_slab_atom_Å": 0.37, "structure_Å": "Mo 8.36 0.76 1.73; C 9.65 0.46 3.84; C 8.54 1.29 4.09; C 8.66 2.46 3.27; C 9.85 2.30 2.49; C 10.47 1.06 2.87; Mo 0.57 9.21 1.02; C -2.33 10.95 4.44; C -1.53 10.10 5.27; C -0.61 9.45 4.49; C -0.81 9.83 3.08; C -1.91 10.82 3.14; Mo -1.75 8.10 1.90; C -3.83 8.33 3.10; C -3.88 7.67 4.34; C -4.02 6.27 4.11; C -4.04 6.06 2.73; C -3.93 7.33 2.05; Mo -0.07 6.28 1.74; C -1.11 4.96 3.34; C -0.77 6.19 3.98; C 0.65 6.23 4.09; C 1.17 5.05 3.51; C 0.09 4.26 3.03; Mo 6.04 2.31 1.72; C 5.29 3.78 3.49; C 4.17 3.42 2.70; C 3.96 2.02 2.80; C 4.95 1.50 3.69; C 5.75 2.59 4.13; Mo 3.45 9.01 1.21; C 4.93 8.90 3.04; C 3.69 9.45 3.49; C 2.69 8.47 3.30; C 3.33 7.29 2.78; C 4.70 7.56 2.62"}}, {"copies": 7, "per_nm²": 5.2, "each_further_copy_eV": {"rev-vdW-DF2": 8.49, "r²SCAN+rVV10": 9.15, "optB88-vdW": 8.37, "RPBE": 10.75, "range": "2.38 eV, 26% of their mean size (0.78 eV without RPBE)", "signs": "agree"}, "mean_of_all_copies_eV": {"rev-vdW-DF2": 5.71, "r²SCAN+rVV10": 6.35, "optB88-vdW": 5.64, "RPBE": 7.44}, "in_rev-vdW-DF2": {"copies_by_their_bonds": {"Mo to 2 Mo and 2 Si": 5, "Mo to 3 Mo and 2 Si": 1, "Mo to 3 Mo and 3 Si": 1}, "bonds_to_the_slab_Å": {"Mo–Mo": "2.55 to 3.43", "Mo–Si": "2.43 to 3.05"}, "to_the_nearest_other_copy_Å": "2.43 to 3.00", "contacts_of_bonding_length_between_copies": {"Mo–Mo": 5}, "mean_bader_charge_e": 0.09, "work_function_eV": 4.26, "largest_move_of_a_slab_atom_Å": 0.23, "structure_Å": "Mo 8.01 0.77 1.80; C 8.00 2.02 3.83; C 7.11 1.45 4.85; C 7.70 1.58 6.08; C 8.93 2.30 5.93; C 9.10 2.59 4.60; Mo -0.17 6.17 1.58; C -1.11 5.56 3.63; C 0.26 5.84 3.90; C 1.04 4.92 3.15; C 0.16 4.03 2.47; C -1.17 4.45 2.73; Mo 3.70 3.40 1.55; C 4.85 1.87 2.81; C 4.51 2.82 3.80; C 3.10 2.87 3.88; C 2.56 1.94 2.95; C 3.65 1.29 2.29; Mo 3.40 9.48 1.46; C 2.57 7.85 2.96; C 3.64 8.46 3.64; C 3.33 9.83 3.83; C 2.05 10.07 3.27; C 1.59 8.85 2.69; Mo -2.10 7.75 1.75; C -2.15 8.34 5.15; C -2.43 9.52 5.82; C -1.87 10.61 5.07; C -1.25 10.09 3.96; C -1.44 8.66 3.91; Mo 10.05 -0.55 1.73; C 11.82 -1.43 2.94; C 10.77 -1.35 3.89; C 10.44 0.01 4.06; C 11.28 0.78 3.23; C 12.16 -0.11 2.54; Mo 7.42 6.23 1.13; C 5.65 5.95 2.61; C 6.52 4.84 2.82; C 7.76 5.32 3.29; C 7.69 6.74 3.35; C 6.37 7.12 2.94"}}, {"copies": 8, "per_nm²": 5.9, "each_further_copy_eV": {"rev-vdW-DF2": 14.85, "r²SCAN+rVV10": 15.97, "optB88-vdW": 15.32, "RPBE": 18.88, "range": "4.03 eV, 25% of their mean size (1.12 eV without RPBE)", "signs": "agree"}, "mean_of_all_copies_eV": {"r²SCAN+rVV10": 7.55, "RPBE": 8.87}, "in_rev-vdW-DF2": {"copies_by_their_bonds": {"Mo to 2 Mo and 1 Si": 4, "C to 1 Mo and 1 Si; H to 1 Mo; Mo to 3 Mo and 3 Si": 4}, "bonds_to_the_slab_Å": {"C–Mo": "2.49 to 2.50", "C–Si": "2.00", "H–Mo": "2.03", "Mo–Mo": "2.48 to 3.46", "Mo–Si": "2.65 to 2.89"}, "to_the_nearest_other_copy_Å": "2.14", "contacts_of_bonding_length_between_copies": {"H–Mo": 4, "Mo–Mo": 4, "C–Mo": 4}, "mean_bader_charge_e": -0.26, "work_function_eV": 3.27, "largest_move_of_a_slab_atom_Å": 0.33, "structure_Å": "Mo 4.31 12.73 2.25; C 4.46 13.45 4.67; C 3.89 12.17 4.70; C 4.80 11.26 4.09; C 5.92 12.01 3.66; C 5.71 13.37 4.03; Mo 4.31 4.25 2.25; C 4.47 4.98 4.67; C 3.90 3.69 4.70; C 4.80 2.79 4.08; C 5.93 3.53 3.65; C 5.72 4.90 4.02; Mo 0.32 7.08 2.26; C 0.48 7.81 4.68; C -0.09 6.53 4.70; C 0.81 5.62 4.09; C 1.94 6.36 3.66; C 1.73 7.73 4.03; Mo 8.31 9.91 2.26; C 8.47 10.65 4.68; C 7.90 9.36 4.70; C 8.79 8.45 4.09; C 9.92 9.18 3.66; C 9.72 10.55 4.03; Mo 0.60 9.43 1.08; C 2.39 11.78 2.32; C 1.16 12.09 1.51; C 0.03 11.36 2.12; C 0.57 10.62 3.20; C 1.95 10.78 3.23; Mo 0.60 0.96 1.08; C 2.38 3.31 2.33; C 1.16 3.61 1.51; C 0.03 2.89 2.12; C 0.56 2.15 3.22; C 1.94 2.31 3.25; Mo 8.58 3.78 1.08; C 10.38 6.14 2.34; C 9.16 6.44 1.51; C 8.02 5.71 2.12; C 8.56 4.98 3.22; C 9.94 5.14 3.26; Mo 4.59 6.60 1.08; C 6.39 8.96 2.34; C 5.16 9.26 1.51; C 4.03 8.53 2.12; C 4.57 7.79 3.22; C 5.95 7.96 3.26"}}], "denser_layers": "The search stopped once further copies bound over 3.5 eV more weakly than a lone one on PET-MAD. Beyond 6 in the cell further copies bind over 3.5 eV more weakly than a lone one in rev-vdW-DF2, so those rows are forced packings. A real layer may saturate well before that.", "unevenness": "In rev-vdW-DF2 these counts lie above patches of a thinner and a denser layer: 5 (0.21 eV a cell). Either the copies gather into islands, or the cell or the search missed a lower arrangement.", "lower_structures": ["In rev-vdW-DF2, with 5 in the cell, a start in which a copy broke up ended 0.65 eV a cell lower, so that layer is at best metastable.", "In rev-vdW-DF2, with 8 in the cell, a start in which a copy broke up ended 1.09 eV a cell lower, so that layer is at best metastable."], "whether_the_methods_agree_on_further_copies": {"margin_eV": 0.05, "on_each_member's_sign": {"agree": 8, "disagree": 0}, "on_each_pair's_order": {"agree": 26, "disagree": 1, "too_close_to_tell": 1}}, "run_times": ["a search for a fragment's layers with the learned potential PET-MAD (160 atoms): 6,437 s on 16 vCPUs (AMD EPYC).", "anneals by molecular dynamics, and relaxations with a learned potential, and not DFT, 8 runs (83 to 160 atoms): 112 to 153 s each on one shared H100.", "relaxations with a learned potential, and not DFT, 8 runs (83 to 160 atoms): 1 to 3 s each on one shared H100.", "rev-vdW-DF2 relaxation of a slab in our DFT code, 33 runs (72 to 160 atoms): 31 to 656 s each on 16 vCPUs (AMD EPYC, Intel Xeon).", "rev-vdW-DF2 single point on a slab in our DFT code, with a search for lower electronic states, 10 runs (72 to 160 atoms): 31 to 1,102 s each on 16 vCPUs (AMD EPYC, Intel Xeon).", "r²SCAN+rVV10 single point on a slab in our DFT code, with a search for lower electronic states, 9 runs (72 to 160 atoms): 190 to 548 s each on 16 vCPUs (AMD EPYC, Intel Xeon).", "optB88-vdW single point on a slab in our DFT code, with a search for lower electronic states, 9 runs (72 to 160 atoms): 76 to 250 s each on 16 vCPUs (AMD EPYC, Intel Xeon).", "RPBE single point on a slab in our DFT code, with a search for lower electronic states, 9 runs (72 to 160 atoms): 46 to 141 s each on 16 vCPUs (AMD EPYC, Intel Xeon)."]}